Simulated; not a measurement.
{"formula": "K2Hg(BrO3)2(NO3)2", "space_group": "Pnnm", "property": "spin–orbit splittings at the band edges", "method": {"name": "r²SCAN with spin–orbit coupling", "program": "dft", "known_error": "In our tests on 11 semiconductors with no atom heavier than tellurium, r²SCAN's split-off energies were typically 5% under the measured ones (in Carrier and Wei, arXiv:cond-mat/0403409), while its gaps are usually too narrow, and its spin splittings have had only one test against measurement (Sakano et al., arXiv:1205.3005)."}, "notes": ["The bands, and so the gap, were made self-consistent with spin–orbit coupling, with no atom moved.", "The crystal has an inversion, which with time reversal keeps every level twofold, so no band's spins are split.", "Coordinates of k are in the reciprocal axes of the conventional cell.", "The remaining notes are on the crystal's structure and ground state.", "The gap in r²SCAN is typically 20 to 30% too narrow, by our tests."], "values": {"r²SCAN_gap_without_the_coupling_eV": 2.87, "r²SCAN_gap_with_the_coupling_eV": 2.86, "valence_top_at": "zone-boundary point k = (0.5, 0, 0)", "conduction_bottom_at": "Γ", "valence_spin_splitting_meV": 0, "valence_spin_splitting_coefficient_α_eV_Å": 0, "conduction_spin_splitting_meV": 0, "conduction_spin_splitting_coefficient_α_eV_Å": 0}, "structure": {"cell": {"a": 7.245, "b": 14.166, "c": 5.589}, "sites": [["K", "4g", 0.2511, 0.2793, 0], ["Hg", "2a", 0, 0, 0], ["N", "4g", 0.3722, 0.9142, 0], ["Br", "4g", 0.2634, 0.6165, 0], ["O", "4g", 0.1566, 0.7189, 0], ["O", "4g", 0.4726, 0.1218, 0], ["O", "8h", 0.0906, 0.1255, 0.2683], ["O", "8h", 0.2088, 0.4331, 0.3061]], "relaxed_in": "r²SCAN", "starting_structure": "a measured one from the Crystallography Open Database"}, "ground_state": {"method": "r²SCAN", "program": "dft", "energy_above_hull_meV_per_atom": 141, "magnetic_order": "none"}, "notes_on_the_results": {"notes": ["Without the coupling, neither edge is a threefold level that lies clear of the other bands, so no split-off energy is given."]}, "run_times": {"this_property": ["r²SCAN+SOC single point with band energies (38 atoms, 16 k-points, with a search for the band edges over many further k-points): 25 s on 16 vCPUs (AMD EPYC)."]}}